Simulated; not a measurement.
{"formula": "BaCu2SnS4", "space_group": "P3_121", "property": "point defect", "of": {"defect": "Ba vacancy"}, "method": {"name": "HSE06 supercell at one k-point, with the atoms held where r²SCAN left them after a search in PBEsol, and corrected for its size", "program": "VASP 6.6.1, with our DFT code for the band gap and the permittivities, and pydefect 0.10.1 for the correction"}, "notes": ["Charges from +2 to −2 were calculated, in a supercell of 72 atoms whose images lie 11.1 Å apart. There, at one mean-value k-point, away from Γ, VASP relaxed 29 defect structures with PBEsol, and then, with r²SCAN, the best at each charge that the defect held. A relaxation stops, often at its first step in the second functional, once it is predicted to gain under 4 meV more in the first or 8 meV in the second, and that gain is counted. One that runs out of steps may have up to 50 meV left. The size correction (after Kumagai and Oba) uses a static permittivity of 11.2 to 11.8 by axis.", "At a charge of 0 or above, the vacancy's holes can bond the anions around it in many ways. So further starting structures brought those anions together, or moved one towards the empty site. The most promising new structures, if any, were also relaxed in r²SCAN, and count where it finds them clearly lower. A still lower one isn't ruled out.", "The remaining notes are on the crystal's structure and ground state.", "r²SCAN puts Cu's and Ag's filled d levels too high, so such a compound's gap is typically 0.6 to 1.1 eV too narrow, and can close."], "caution": "Some of these results are doubtful; see the notes after them.", "values": {"host_band_gap_eV": 1.6, "stable_charges": [0, -1, -2], "further_charges_may_be_stable": true, "transition_levels": [{"charges": "0/-1", "above_valence_band_eV": null, "below_conduction_band_eV": null}, {"charges": "-1/-2", "above_valence_band_eV": null, "below_conduction_band_eV": null}]}, "structure": {"cell": {"a": 6.389, "c": 15.718}, "sites": [["Ba", "3a", 0.4261, 0, "1/3"], ["Cu", "6c", 0.0635, 0.4321, 0.4214], ["Sn", "3b", 0.2945, 0, "5/6"], ["S", "6c", 0.0601, 0.5582, 0.0469], ["S", "6c", 0.1124, 0.7653, 0.502]], "relaxed_in": "r²SCAN", "starting_structure": "a calculated one from the Materials Project"}, "ground_state": {"method": "r²SCAN", "program": "our DFT code", "energy_above_hull_meV_per_atom": 0, "magnetic_order": "none"}, "notes_on_the_results": {"notes": ["VASP then ran HSE06 on three of the defect's structures and on the perfect cell, with the atoms held. Those are the states that were stable in r²SCAN or might become so, and the hybrid hasn't tested any other charge. The valence-band top is the perfect cell's highest level, moved by r²SCAN's step from its k-point to the true top, and the gap of 1.6 eV is HSE06's by our DFT code. These values leave out spin–orbit coupling, which narrows the ground state's gap by 0.02 eV.", "A carrier that is widely spread in r²SCAN isn't shown to be localised in the hybrid. In so small a cell its exchange with itself and the size correction then make its level too deep, so that isn't settled. In our tests such acceptors came out 0.15 to 0.35 eV deeper than measured.", "As the Fermi level rises through the gap, the defect's charge goes from 0 to −1, then −2. (0/−1) isn't settled: at a charge of 0, a further hole may well be held like the one before it, but this method can't show by how much. (−1/−2) isn't settled, and came out 0.39 eV above the valence-band top and 1.21 eV below the conduction-band bottom. It isn't known whether the defect can turn positive.", "Counting from the valence-band top, the study from r²SCAN's energies, in the same gap, has (0/−1) not settled; (−1/−2) at 0.24 eV.", "At a charge of −2, its 8 nearest S (at first 3.21 to 3.32 Å away) move by under 0.05 Å on average, and its 6 nearest Cu (at first 3.47 to 3.87 Å away) move about 0.1 Å inwards. At a charge of −1, with one unpaired electron and 47% of the atoms' spin on five Cu and one S, its 8 nearest S (at first 3.21 to 3.32 Å away) move by under 0.05 Å on average, and its 6 nearest Cu (at first 3.47 to 3.87 Å away) move about 0.1 Å inwards.", "These further numbers aren't settled. By HSE06's own states, at 0, −1 and −2, (0/−1) lies 0.00 eV inside the valence band. The energy of so spread a hole depends on the cell. At its one k-point, the perfect crystal's highest filled level lies 0.14 eV below the valence-band top, and the hole gains up to 0.08 eV by exchange with itself."], "on_the_method": {"known_error": "This sort of defect wasn't checked systematically, but donors' levels deeper than 0.1 eV were 0.3 eV from measured ones on average, and anion vacancies' 0.5 eV."}}, "run_times": {"this_property": ["Our DFT code, HSE06 single point with band energies (24 atoms, 36 k-points, bands at 1 k-point): 5.0 min on 16 vCPUs (AMD EPYC).", "Our DFT code, r²SCAN single point with band energies (24 atoms, 50 k-points, bands at 4 k-points): 34 s on 4 vCPUs (AMD EPYC).", "Our DFT code, r²SCAN DFPT Γ-point phonons, permittivity and Born charges with their ground state (24 atoms, 72 k-points, further k-points of its own for the field's response): 6.9 min on 16 vCPUs (Intel Xeon 6975P-C).", "pydefect, finite-size charge corrections, 20 runs: 2 to 3 s each on 4 vCPUs (AMD EPYC), summing to 54 s.", "Its runs, timed or not, include those on the perfect crystal, and the semilocal search for the defect's structures."]}}